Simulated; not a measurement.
{"material": "amorphous SiO₂/largely crystalline HfO₂ with an oxide layer of 75% Tb and 25% Pr", "family": "dipole layers between amorphous silica and largely crystalline hafnia", "design": {"dopant": "Pr", "codopant": "Tb", "share": 75}, "added_cations_1e14_per_cm2": {"Pr": 1.81, "Tb": 5.44}, "method": "Learned potentials made this structure. NEP89 quenched the two films, and PET-MAD relaxed them, and then, with every mass set to 25 u, melted the middle of the stack at 5000 K, held it at 3200 K for 4.5 ps, cooled it to 1400 K in 9 ps and then to 100 K, and relaxed it. r²SCAN in our DFT code at 500 eV (PAW, Γ point, dipole correction) then relaxed it for up to 12 steps, towards 0.12 eV/Å. Atoms tagged 0 stayed where the potentials put them, and those tagged 2 moved as one body. The undoped stacks' and crystalline oxides' values were calculated beforehand in our DFT code, with the same PAW files. A threshold shift is the vacuum step of a blank, which is the same stack with a layer of HfO₂, less this stack's. The learned potential is poor for open 4f shells, so it melted La in place of Pr, and only the DFT relaxation tells the two apart. There Pr is trivalent, with its 4f electrons held in the core, so their levels are left out of the gap. The learned potential is poor for open 4f shells, so it melted Y in place of Tb, and only the DFT relaxation tells the two apart. There Tb is trivalent, with its 4f electrons held in the core, so their levels are left out of the gap.", "check_against_measurements": "This method missed its check: for six elements, differences between mean shifts were 0.32 V off, where 0.25 was allowed and predicting no change gives 0.44. That supports a large change's direction, and not its size. The other quantities are unchecked. No measured shift was compared for Pr. No measured shift was compared for Tb.", "limits": "There is no silicon channel, gate metal or fixed charge, and the layer was put at the interface by hand. The potentials have no explicit long-range electrostatics. PET-MAD's energies favour large dipoles more than r²SCAN's do, so it probably exaggerates differences between layers. The slab's free faces can set its gap. The melt's height is fixed by an assumed volume for each oxide, which the added thickness mostly repeats.", "note": "This is one small glass. Its step scatters from glass to glass by 0.6 to 1.2 V, depending on the layer, so only the mean of many is a prediction. A state's shares are as our DFT code divides it among the atoms, and another division would give other shares.", "caution": "Some of these results are doubtful; see the notes after them.", "zero_of_the_shifts": "The blank only adds HfO₂ to HfO₂, which should shift nothing, yet its vacuum step lies 0.26 ± 0.05 V from that of the stack with no layer, for an unknown cause. So the zero of these shifts is unsure by about that much, and those from the blank were mostly more negative than the measured ones.", "threshold_shift_of_all_cells_V": {"mean": -0.464, "standard_error": 0.074, "cells": 128, "mean_from_the_stack_with_no_layer": -0.199}, "r2SCAN": {"vacuum_step_hafnia_less_silica_eV": -1.328, "slab_gap_eV": 3.509, "highest_filled_state_shares": {"O": 0.94, "Si": 0.01, "Hf": 0.01, "Pr": 0.0, "Tb": 0.04}, "lowest_empty_state_shares": {"O": 0.39, "Si": 0.0, "Hf": 0.61, "Pr": 0.0, "Tb": 0.0}, "threshold_shift_V": 0.039, "largest_force_left_eV_per_angstrom": 0.861, "dopants": {"Pr": {"effective_coordination_number": 5.22, "oxygen_bond_angstrom": 2.407, "share_of_its_oxygens_on_Si": 0.42, "share_of_its_oxygens_on_Hf": 0.5}, "Tb": {"effective_coordination_number": 4.97, "oxygen_bond_angstrom": 2.253, "share_of_its_oxygens_on_Si": 0.55, "share_of_its_oxygens_on_Hf": 0.48}}, "Si_O_Si_bridges": 39, "oxygens_on_one_Si": 18, "O_O_bonds": 0}, "structure_from_the_learned_potentials": {"cell_angstrom": [10.5, 10.5, 29.0], "elements": "O O O Si O Si Si Si Si O O O Si O O Si O O Si O Si O O Si O Si O Si O Si O O O O O Si O O Si O Si O O O O O O Si O O O O O O O Si O Si Si Si Si O Si O O O O O Si O O O O Hf O Hf Hf O O O O O O O O O Hf Hf O O O Hf O Hf O O O O Hf O Hf O O O Hf O Hf Hf O O O O Hf Hf Hf O Hf Hf O Hf O O O Hf Hf Hf O O O Hf O Hf O O O O O O O O Hf O O O Pr Tb Tb Tb O O O O O O O Tb Tb O O O Pr O Tb O", "tags": "10100111100101111100001100001000111111010101001000010001111010110101010022122122122221112121112222212211211121221221111211112212122111212111122211111111111111111111", "positions_angstrom": [[0.865, 4.315, 10.548], [8.64, 5.703, 7.537], [1.908, 9.743, 9.126], [5.654, 4.928, 6.728], [6.681, 10.021, 8.837], [6.098, 0.976, 9.118], [2.625, 4.082, 16.842], [1.081, 8.201, 12.175], [1.786, 4.923, 9.313], [6.353, 4.644, 8.174], [8.553, 8.902, 7.419], [3.658, 3.04, 11.416], [1.719, 0.686, 8.518], [8.065, 8.734, 12.278], [0.067, 9.598, 12.086], [8.988, 9.818, 11.579], [4.851, 0.72, 10.117], [1.188, 2.344, 12.202], [2.967, 1.622, 5.949], [2.766, 3.223, 5.638], [8.082, 9.222, 8.916], [2.188, 3.916, 8.007], [7.765, 7.713, 9.515], [2.47, 2.013, 11.145], [8.873, 7.211, 5.39], [7.969, 4.474, 8.384], [9.904, 9.843, 5.378], [2.728, 4.519, 6.592], [10.183, 4.204, 13.197], [0.227, 0.651, 5.919], [0.451, 7.987, 6.76], [4.494, 1.259, 5.456], [9.242, 2.864, 11.175], [9.096, 9.938, 9.953], [8.054, 4.856, 9.903], [2.575, 8.323, 9.472], [1.701, 1.762, 9.735], [6.26, 6.184, 11.123], [8.563, 2.838, 5.996], [2.898, 0.508, 11.661], [8.208, 5.837, 5.966], [8.299, 0.736, 12.12], [2.876, 1.287, 7.543], [9.416, 5.594, 15.732], [8.455, 3.114, 7.61], [5.592, 3.574, 5.862], [1.478, 4.531, 15.79], [9.53, 8.482, 6.206], [0.432, 0.506, 7.535], [6.58, 5.996, 5.919], [1.726, 0.815, 5.257], [1.568, 7.749, 10.677], [4.114, 5.325, 6.853], [0.811, 6.047, 8.546], [7.326, 1.817, 5.581], [7.757, 6.425, 10.54], [5.038, 9.754, 12.511], [4.24, 10.106, 11.163], [0.192, 0.509, 16.46], [1.43, 6.865, 7.294], [7.784, 2.184, 11.418], [1.761, 5.754, 6.143], [0.071, 3.555, 11.744], [3.217, 5.4, 9.883], [8.563, 4.352, 5.311], [0.472, 7.16, 13.235], [5.712, 1.647, 7.695], [3.93, 8.758, 10.272], [5.797, 2.002, 6.124], [1.373, 0.495, 17.618], [2.737, 7.598, 7.924], [9.898, 2.016, 5.615], [8.39, 3.212, 21.93], [9.864, 10.211, 23.314], [2.303, 8.902, 12.996], [9.866, 3.211, 23.314], [2.027, 8.461, 22.211], [5.064, 0.815, 17.431], [0.66, 4.959, 23.682], [3.14, 6.711, 21.926], [4.754, 7.612, 18.988], [5.861, 6.713, 21.733], [8.719, 1.462, 23.743], [3.468, 4.961, 23.741], [8.388, 6.714, 21.93], [9.255, 0.444, 17.193], [5.702, 3.513, 19.67], [3.915, 9.105, 14.251], [0.659, 8.462, 23.685], [5.659, 8.306, 14.838], [5.86, 10.211, 21.733], [3.291, 1.485, 18.017], [7.12, 4.976, 20.139], [0.079, 6.923, 19.599], [0.613, 3.21, 21.726], [5.908, 1.461, 23.69], [3.142, 3.211, 21.926], [8.719, 8.463, 23.743], [4.614, 3.21, 23.316], [4.419, 4.971, 19.702], [7.277, 1.462, 22.218], [3.466, 1.462, 23.74], [3.095, 7.692, 15.415], [6.618, 1.123, 14.844], [7.278, 4.962, 22.216], [1.954, 8.207, 20.132], [6.59, 6.823, 19.409], [1.357, 10.148, 19.584], [0.611, 10.21, 21.727], [9.707, 3.989, 18.577], [0.611, 6.712, 21.728], [8.72, 4.964, 23.742], [5.462, 10.427, 19.317], [7.275, 8.462, 22.22], [2.029, 4.959, 22.211], [1.992, 1.532, 20.096], [8.59, 10.326, 19.336], [3.135, 6.416, 19.157], [3.411, 5.437, 17.308], [4.611, 10.211, 23.317], [4.556, 1.859, 19.6], [8.735, 8.304, 14.899], [8.812, 6.503, 18.809], [8.245, 4.816, 17.492], [2.028, 1.462, 22.21], [9.864, 6.712, 23.314], [1.56, 5.151, 20.079], [5.908, 4.96, 23.687], [3.307, 0.439, 14.606], [4.611, 6.71, 23.317], [5.863, 3.21, 21.732], [10.212, 3.783, 15.172], [10.119, 8.95, 19.341], [7.257, 8.63, 20.11], [3.466, 8.461, 23.739], [7.057, 10.077, 18.081], [0.659, 1.462, 23.682], [6.744, 3.413, 17.956], [1.285, 6.874, 18.05], [8.546, 3.247, 16.093], [0.551, 3.062, 19.617], [3.139, 10.211, 21.927], [8.388, 10.212, 21.93], [5.907, 8.461, 23.692], [5.031, 2.671, 14.144], [7.2, 1.507, 16.848], [8.845, 6.678, 13.574], [5.099, 4.534, 10.528], [7.159, 1.926, 9.897], [0.588, 9.8, 15.442], [5.293, 4.752, 14.715], [6.631, 2.986, 12.18], [3.598, 2.873, 16.354], [7.114, 1.207, 20.055], [1.984, 3.256, 18.13], [7.236, 9.607, 14.124], [1.383, 0.447, 13.68], [8.998, 6.424, 11.516], [3.379, 10.13, 18.98], [0.381, 1.79, 15.398], [0.775, 7.436, 15.793], [6.617, 6.145, 17.488], [4.997, 6.429, 15.949], [10.044, 1.224, 19.647]]}, "structure_after_r2SCAN": {"cell_angstrom": [10.5, 10.5, 29.0], "elements": "O O O Si O Si Si Si Si O O O Si O O Si O O Si O Si O O Si O Si O Si O Si O O O O O Si O O Si O Si O O O O O O Si O O O O O O O Si O Si Si Si Si O Si O O O O O Si O O O O Hf O Hf Hf O O O O O O O O O Hf Hf O O O Hf O Hf O O O O Hf O Hf O O O Hf O Hf Hf O O O O Hf Hf Hf O Hf Hf O Hf O O O Hf Hf Hf O O O Hf O Hf O O O O O O O O Hf O O O Pr Tb Tb Tb O O O O O O O Tb Tb O O O Pr O Tb O", "tags": "10100111100101111100001100001000111111010101001000010001111010110101010022122122122221112121112222212211211121221221111211112212122111212111122211111111111111111111", "positions_angstrom": [[0.996, 4.393, 10.551], [8.64, 5.703, 7.537], [1.874, 9.75, 9.133], [5.654, 4.928, 6.728], [6.681, 10.021, 8.837], [6.2, 1.012, 9.08], [2.978, 4.288, 16.478], [1.26, 8.215, 12.088], [1.866, 4.97, 9.29], [6.353, 4.644, 8.174], [8.553, 8.902, 7.419], [3.758, 3.075, 11.346], [1.719, 0.686, 8.518], [8.286, 8.884, 12.678], [0.244, 9.596, 12.028], [9.106, 9.832, 11.687], [4.93, 0.863, 10.048], [1.315, 2.388, 12.122], [2.967, 1.622, 5.949], [2.766, 3.223, 5.638], [8.082, 9.222, 8.916], [2.188, 3.916, 8.007], [7.651, 7.712, 9.434], [2.568, 2.073, 11.037], [8.873, 7.211, 5.39], [7.969, 4.474, 8.384], [9.904, 9.843, 5.378], [2.728, 4.519, 6.592], [10.267, 4.249, 13.112], [0.227, 0.651, 5.919], [0.451, 7.987, 6.76], [4.494, 1.259, 5.456], [9.384, 2.946, 11.023], [9.084, 9.793, 10.042], [8.0, 4.902, 9.906], [2.631, 8.355, 9.402], [1.708, 1.808, 9.688], [6.36, 6.289, 11.258], [8.563, 2.838, 5.996], [3.0, 0.54, 11.494], [8.208, 5.837, 5.966], [8.532, 0.831, 12.049], [2.876, 1.287, 7.543], [9.693, 5.6, 15.569], [8.455, 3.114, 7.61], [5.592, 3.574, 5.862], [1.858, 4.777, 15.395], [9.53, 8.482, 6.206], [0.432, 0.506, 7.535], [6.58, 5.996, 5.919], [1.726, 0.815, 5.257], [1.721, 7.715, 10.611], [4.114, 5.325, 6.853], [0.811, 6.047, 8.546], [7.326, 1.817, 5.581], [7.782, 6.505, 10.517], [5.2, 9.727, 12.222], [4.338, 10.157, 10.968], [0.61, 0.615, 16.14], [1.43, 6.865, 7.294], [7.97, 2.189, 11.29], [1.761, 5.754, 6.143], [0.191, 3.582, 11.687], [3.331, 5.408, 9.807], [8.563, 4.352, 5.311], [0.645, 7.107, 13.069], [5.712, 1.647, 7.695], [4.033, 8.849, 10.043], [5.797, 2.002, 6.124], [1.751, 0.737, 17.28], [2.737, 7.598, 7.924], [9.898, 2.016, 5.615], [8.986, 3.483, 21.47], [10.46, 10.482, 22.854], [2.518, 8.884, 12.884], [10.462, 3.482, 22.854], [2.622, 8.732, 21.751], [5.522, 1.029, 17.111], [1.256, 5.23, 23.222], [3.736, 6.982, 21.467], [5.286, 8.187, 18.533], [6.457, 6.984, 21.273], [9.315, 1.733, 23.283], [4.063, 5.232, 23.281], [8.984, 6.985, 21.471], [9.636, 0.436, 16.759], [6.117, 3.929, 19.26], [4.34, 9.149, 13.99], [1.255, 8.732, 23.225], [6.09, 8.45, 14.684], [6.456, 10.482, 21.274], [3.726, 1.749, 17.666], [7.786, 5.216, 19.645], [0.479, 6.941, 19.2], [1.209, 3.481, 21.266], [6.504, 1.732, 23.23], [3.738, 3.482, 21.466], [9.315, 8.734, 23.283], [5.21, 3.481, 22.857], [5.234, 5.677, 19.229], [7.873, 1.733, 21.758], [4.062, 1.733, 23.28], [3.554, 7.678, 15.097], [7.24, 1.422, 14.793], [7.874, 5.233, 21.757], [2.555, 8.481, 19.687], [6.989, 7.093, 18.976], [1.778, 10.348, 19.177], [1.206, 10.481, 21.268], [10.379, 4.864, 18.786], [1.207, 6.982, 21.268], [9.316, 5.235, 23.282], [5.876, 10.367, 18.75], [7.871, 8.733, 21.76], [2.625, 5.23, 21.751], [2.412, 1.806, 19.659], [9.008, 10.362, 18.818], [3.559, 6.807, 18.736], [3.824, 5.563, 16.996], [5.206, 10.482, 22.858], [4.893, 2.43, 19.106], [9.347, 8.168, 15.05], [9.152, 6.969, 18.362], [8.743, 5.127, 17.433], [2.624, 1.732, 21.751], [10.46, 6.982, 22.854], [2.366, 5.482, 19.674], [6.504, 5.231, 23.227], [3.718, 0.48, 14.376], [5.207, 6.981, 22.857], [6.459, 3.481, 21.273], [10.629, 3.876, 15.082], [10.615, 9.118, 19.025], [7.707, 8.898, 19.681], [4.062, 8.732, 23.279], [7.49, 10.042, 17.463], [1.255, 1.733, 23.222], [7.09, 3.799, 17.552], [1.699, 7.101, 17.68], [9.519, 3.307, 16.656], [0.865, 3.159, 19.204], [3.734, 10.482, 21.467], [8.984, 10.483, 21.47], [6.503, 8.732, 23.232], [5.439, 2.595, 14.011], [7.698, 1.829, 16.818], [8.978, 6.718, 13.472], [5.232, 4.611, 10.588], [7.359, 1.885, 9.782], [1.019, 9.852, 15.225], [5.779, 4.793, 14.313], [6.772, 2.978, 11.996], [3.912, 3.066, 15.951], [7.622, 1.333, 19.415], [2.202, 3.47, 17.678], [7.884, 9.665, 14.82], [1.734, 0.478, 13.455], [9.113, 6.65, 11.355], [3.799, 10.417, 18.573], [0.704, 1.855, 15.051], [1.156, 7.472, 15.427], [7.084, 6.374, 17.091], [5.428, 6.441, 15.571], [10.398, 1.448, 19.192]]}, "notes_on_the_results": {"known_limit": "Where our DFT code holds a lanthanide's 4f shell in the core, it uses pslibrary's PAW files with an added f projector. That projector was set by agreement with VASP, so a repeat in VASP isn't wholly independent. "}, "run_times": ["melt and quench of 2 cells with the learned potential PET-MAD, 64 runs (164 atoms): 2,642 to 5,636 s each on 4 vCPUs (AMD EPYC, Intel Xeon).", "r²SCAN relaxation in our DFT code, 128 runs (164 atoms): 145 to 1,518 s each on 16 vCPUs (AMD EPYC, Intel Xeon).", "HSE06 single point in our DFT code, 4 runs (164 atoms): 459 to 726 s each on 16 vCPUs (AMD EPYC)."]}